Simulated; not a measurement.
{"formula": "C2H7N7O3", "space_group": "Fdd2", "property": "effective masses", "method": {"name": "r²SCAN+rVV10 without spin–orbit coupling or phonons, as the bare bands' conductivity masses, averaged over each edge's carriers at 300 K", "program": "The DFT code and BoltzTraP2 26.3.1"}, "notes": ["A carrier's mass is the harmonic mean over directions.", "The distance to the next band is the least at one k-point, among the states within 0.1 eV of the edge.", "A density-of-states mass gives the effective density of states at 300 K, and can lie under the conductivity mass where a band isn't parabolic.", "Coordinates of k are in the reciprocal axes of the conventional cell.", "The remaining notes are on the crystal's structure and ground state.", "In a crystal of molecules, the gap in r²SCAN+rVV10 was typically 35 to 45% narrower than by G₀W₀ in our tests."], "caution": "Some of these results are doubtful; see the notes after them.", "structure": {"cell": {"a": 17.948, "b": 30.478, "c": 5.434}, "sites": [["C", "16b", 0.0924, 0.1587, 0], ["C", "16b", 0.1168, 0.2389, 0.0491], ["H", "16b", 0.0601, 0.14, 0.8675], ["H", "16b", 0.0544, 0.3331, 1.0003], ["H", "16b", 0.0692, 0.1553, 0.1846], ["H", "16b", 0.0774, 0.4596, 0.5804], ["H", "16b", 0.0742, 0.0175, 0.0714], ["H", "16b", 0.0999, 0.3976, 0.2497], ["H", "16b", 0.1114, 0.0807, 0.6156], ["O", "16b", 0.0159, 0.1152, 0.5084], ["O", "16b", 0.0326, 0.0511, 0.3448], ["O", "16b", 0.0614, 0.4085, 0.7317], ["N", "16b", 0.0043, 0.4142, 0.8609], ["N", "16b", 0.046, 0.2186, 0.7371], ["N", "16b", 0.0477, 0.2602, 0.7331], ["N", "16b", 0.0888, 0.2043, 0.9271], ["N", "16b", 0.091, 0.2739, 0.9246], ["N", "16b", 0.0901, 0.4887, 0.4934], ["N", "16b", 0.1038, 0.3165, 0.9913]], "relaxed_in": "r²SCAN+rVV10", "starting_structure": "a measured one from the Crystallography Open Database"}, "values": {"electron_mass_mₑ": 5.7, "electron_masses_by_direction_mₑ": {"along a": 3.2, "along b": 7.1, "along c": 13}, "electron_density_of_states_mass_mₑ": 5.3, "effective_density_of_conduction_states_at_300_K_per_cm3": 3e+20, "conduction_bottom_at": "Γ", "distance_to_the_next_conduction_band_eV": 0.0, "hole_mass_mₑ": 19, "hole_masses_by_direction_mₑ": {"along c": 11, "along b": 27, "along a": 33}, "hole_density_of_states_mass_mₑ": 11, "effective_density_of_valence_states_at_300_K_per_cm3": 9.1e+20, "valence_top_at": "near k = (0.58, 0, 0)", "distance_to_the_next_valence_band_eV": 0.0}, "ground_state": {"method": "r²SCAN+rVV10", "program": "dft", "energy_above_hull_meV_per_atom": 459, "magnetic_order": "none"}, "notes_on_the_results": {"notes": ["HSE06 puts the valence top at zone-boundary point k = (1, 0, 0), so the holes' masses may differ from these."], "on_the_method": {"known_error": "We have no test on crystals of molecules or on bands as narrow as its electrons' and holes', whose masses depend strongly on the functional, and whose real carriers often hop as small polarons."}}, "run_times": {"this_property": ["r²SCAN+rVV10 single point with band energies, 5 runs (76 atoms, 20 k-points): from 44 s (bands at 23 k-points) to 11 min (bands at 320 k-points) on 16 vCPUs (Intel Xeon), summing to 22 min.", "BoltzTraP2, band interpolation and Boltzmann transport (76 atoms, 14 bands, 191 irreducible k-points): 5 s on 4 vCPUs (AMD EPYC).", "Together these used 6.0 vCPU-hours."]}}